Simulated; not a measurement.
{"formula": "YNiGa", "space_group": "Pnma", "property": "orbital make-up of the electronic states", "method": {"name": "r²SCAN, with Löwdin's projections of the states", "program": "our DFT code", "known_error": "In our tests on 61 crystals, our DFT code and VASP agreed within 0.05 eV on a centre and 1 point on a share nine times in ten, but another choice of orbitals often changes a share by 10 to 60% of itself, and typically moves a centre by 0.1 eV, or by 0.3 for an early metal's d and 0.7 for a metal's p."}, "notes": ["Our DFT code projects the states on free atoms' orbitals, made orthogonal by Löwdin's method, and our own script averages over energy, so counts and shares are approximate.", "A shell's centre is the mean energy of the middle 80% of its filled states, over all its element's atoms, and its marks are the means around their 10% and 90% points. Its count includes its share of the bonds, so a formally empty shell has one too.", "Energies are from the Fermi level, and states are counted down to −12 eV, or −17 for Y 4d, Ga 4s and Ga 4p. A shell may have gaps between its marks, so its centre is a mean and needn't be a level. Weight in a distant band can pull a mark far out, and the centre too.", "Densities of states are of both spins, and are converged to about 5%, except beside narrow peaks and in dips. Those at the Fermi level are averaged over about 0.1 eV, so beside a steep edge they take in its tail.", "The rest of the states lies in shells that aren't named, such as most elements' outer s, or in no orbital, as between the atoms. Most metals' empty p shells aren't projected on, so their neighbours' counts and shares take in part of that weight.", "The d shell of Y is wide enough to take in part of the neighbours' states, so its weight in the filled states and at the Fermi level can be too high."], "caution": "The crystal's structure or ground state is in some doubt; see the notes after the results.", "values": {"filled_shells": {"Y 4d": {"electrons_per_atom": 2.1, "centre_eV": -2.36, "lower_mark_eV": -6.2, "upper_mark_eV": -0.4}, "Ni 3d": {"electrons_per_atom": 8.9, "centre_eV": -1.82, "lower_mark_eV": -2.6, "upper_mark_eV": -1.0}, "Ga 4s": {"electrons_per_atom": 1.2, "centre_eV": -6.65, "lower_mark_eV": -8.1, "upper_mark_eV": -3.2}, "Ga 4p": {"electrons_per_atom": 2.5, "centre_eV": -2.34, "lower_mark_eV": -4.7, "upper_mark_eV": -0.4}}, "states_at_the_fermi_level_per_eV_per_atom": 0.6, "mean_states_per_eV_per_atom_in_ranges_from_the_fermi_level": {"−1.5 to 0 eV": 0.84, "−0.3 to 0 eV": 0.6, "0 to 0.3 eV": 0.66, "0 to 1.5 eV": 0.59}, "shares_at_the_fermi_level_percent": {"Y 4d": 33, "Ga 4p": 32, "Ni 3d": 24, "Ga 4s": 2, "the rest": 8}, "states_at_the_fermi_level_per_eV_per_atom_of_its_element": {"Y 4d": 0.59, "Ni 3d": 0.44, "Ga 4s": 0.034, "Ga 4p": 0.58}}, "structure": {"cell": {"a": 6.901, "b": 4.292, "c": 7.221}, "sites": [["Y", "4c", 0.0163, 0.25, 0.199], ["Ni", "4c", 0.298, 0.25, 0.9108], ["Ga", "4c", 0.182, 0.25, 0.582]], "relaxed_in": "r²SCAN", "starting_structure": "a calculated one from the Materials Project"}, "ground_state": {"method": "r²SCAN", "program": "our DFT code", "energy_above_hull_meV_per_atom": 0, "magnetic_order": "none"}, "notes_on_the_results": {"notes": ["Within 1.5 eV of the Fermi level the density of states, per eV and atom and averaged over about 0.1 eV, is highest (2.58) at the lower end of that range. Within 1.5 eV of the Fermi level it is lowest (0.34) at +0.80 eV.", "The remaining notes are on the crystal's structure and ground state.", "Learned potentials relaxed some other structures of this formula and put them higher, and DFT didn't calculate them, so one may still be lower."]}, "run_times": {"this_property": ["Our DFT code, r²SCAN single point with density of states (12 atoms, 200 k-points, 1,350-point k-mesh for the density of states): 28 s on 16 vCPUs (AMD EPYC)."]}}